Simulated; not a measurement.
{"material": "Ta(110) on Ti-ended Ti₂SnC(0001) (211 MAX structure)", "family": "metal films on conducting carbides and nitrides", "design": {"metal": "Ta(110)", "substrate": "Ti2SnC(0001):Ti"}, "interface": "Ta(110) on Ti-ended Ti₂SnC(0001) (211 MAX structure)", "metal_structure": "bcc", "model": "A clean film on a clean face, at 0 K. It is strained to a common cell with at least six of its atoms to a layer, and never to a smaller one or a multiple of that, even where the two lattices match, so it usually meets the face at many different sites. The work of adhesion is the work to part them, or twice the metal's surface energy if that is less. The contact angle follows from it by the Young–Dupré equation.", "method": "r²SCAN+rVV10 with PAW at 450 eV, in the DFT code. The learned potential PET-MAD searched for the face's reconstruction and the film's placing, and DFT relaxed the lowest that it found, with the ceramic's lower half held and the film's outer layers rigid. There is no dipole correction. Each material's crystal and surface energy, and an insulator's band edges, were calculated once beforehand, and aren't among this design's timed runs.", "check_against_measurements": {"summary": "The work of adhesion was compared with published wetting, mostly read at second hand (Samsonov 1980, Xiao 1996, Nicholas 1998, Frage 2002, and others). Nearly all is of liquid drops, whose works were divided by 0.78, the median ratio of the liquids' measured tensions to the calculated surface energies. Only six pairs on these crystals were scored, too few for a verdict. Changes between Ag, Cu, Co and Ni on TiN were 0.89 J/m² off, against 1.68 for predicting none. The one change of substrate was 2.7 J/m² off, against a single doubtful angle for Co on ZrN, so the least change is supported only for a change of metal. On TiN and TiC, Ag, Cu, Co and Sn came out 0.5 to 1.2 J/m² too high. Pairs that reacted in the laboratory or were disputed were left out, though some are allowed here, such as Co on TiC. The angle was not scored, and the height is unchecked. Those six are all on the rock salt structure. Two that were found later, Cu on Mo₂C and Ag on Ti₂SnC, were missed by 0.1 and 0.2 J/m². The second was calculated to wet fully, so its value is just twice silver's surface energy. The other structures are unchecked, as are films of Sb, Bi and compounds.", "properties": {"work of adhesion": {"bar": "missed, with an error in a change of 1.30 J/m² where at most 0.45 was allowed, on 4 independent changes where 8 were needed", "least_change_taken_as_resolved": "1.5 J/m²"}}}, "warnings": ["This face's ending names its highest atoms, or an ionic crystal's highest cation, which needn't make up its whole outer plane."], "work_of_adhesion_J_per_m2": 4.66, "work_to_part_J_per_m2": 4.66, "work_to_part_before_sides_relax_J_per_m2": 4.79, "work_to_part_by_PET_MAD_J_per_m2": 4.42, "given_back_as_sides_relax_J_per_m2": {"film": 0.07, "ceramic": 0.07}, "contact_angle_degrees": 51, "metal_surface_energy_J_per_m2": 2.86, "ceramic_surface_energy_mean_of_both_faces_J_per_m2": 2.21, "first_layer_above_highest_ceramic_atom_angstrom": 2.46, "first_layer_to_nearest_ceramic_atom": {"Ta–Ti": {"least_angstrom": 2.87, "mean_angstrom": 2.89, "film_atoms": 10, "film_atoms_near_the_least": 10, "near_means_within_angstrom": 0.35}, "Ta–C": {"least_angstrom": 3.62, "mean_angstrom": 3.76, "film_atoms": 10, "film_atoms_near_the_least": 9, "near_means_within_angstrom": 0.35}, "Ta–Sn": {"least_angstrom": 7.18, "mean_angstrom": 7.2, "film_atoms": 10, "film_atoms_near_the_least": 10, "near_means_within_angstrom": 0.35}}, "in_the_top_angstrom_of_a_cell_of_the_bare_face": "1 Ti", "area_angstrom2": 77.6, "film_principal_strains": [0.0158, -0.0047], "angle_as_laid_between_film_shortest_in_plane_bond_and_face_shortest_repeat_degrees": 0.0, "k_mesh": [5, 2, 1], "crystals": ["Ti₂SnC is indexed in P63/mmc, with a = 3.156 Å, c = 13.692 Å, as DFT relaxed it. It started from the Materials Project's entry mp-3871, which PET-MAD relaxed first."], "structure_relaxed_by_PET_MAD": {"cell_angstrom": [[4.734, 2.733, 0.0], [-4.734, 13.666, 0.0], [0.0, 0.0, 32.136]], "elements": ["Ti", "Ti", "Ti", "Ti", "Ti", "Ti", "Ti", "Ti", "Ti", "C", "C", "C", "C", "C", "C", "C", "C", "C", "Ti", "Ti", "Ti", "Ti", "Ti", "Ti", "Ti", "Ti", "Ti", "Sn", "Sn", "Sn", "Sn", "Sn", "Sn", "Sn", "Sn", "Sn", "Ti", "Ti", "Ti", "Ti", "Ti", "Ti", "Ti", "Ti", "Ti", "C", "C", "C", "C", "C", "C", "C", "C", "C", "Ti", "Ti", "Ti", "Ti", "Ti", "Ti", "Ti", "Ti", "Ti", "Sn", "Sn", "Sn", "Sn", "Sn", "Sn", "Sn", "Sn", "Sn", "Ta", "Ta", "Ta", "Ta", "Ta", "Ta", "Ta", "Ta", "Ta", "Ta", "Ta", "Ta", "Ta", "Ta", "Ta", "Ta", "Ta", "Ta", "Ta", "Ta", "Ta", "Ta", "Ta", "Ta", "Ta", "Ta", "Ta", "Ta", "Ta", "Ta", "Ta", "Ta", "Ta", "Ta", "Ta", "Ta", "Ta", "Ta", "Ta", "Ta"], "positions_angstrom": [[-3.096, 9.162, 17.153], [-1.512, 11.882, 17.162], [-1.614, 6.367, 17.128], [0.018, 9.142, 17.135], [-0.057, 3.604, 17.156], [1.513, 6.339, 17.143], [0.043, 14.593, 17.169], [-3.146, 14.57, 17.171], [3.13, 3.618, 17.167], [-3.109, 10.963, 16.0], [-1.546, 13.684, 16.01], [-1.557, 8.211, 15.99], [0.045, 10.961, 15.992], [-0.035, 5.436, 15.993], [1.565, 8.184, 15.99], [-4.726, 13.666, 16.016], [1.56, 2.714, 16.016], [3.12, 5.435, 16.006], [-1.546, 10.043, 14.9], [0.035, 12.779, 14.907], [-0.005, 7.278, 14.9], [1.596, 10.03, 14.898], [1.552, 4.53, 14.912], [-1.602, 4.53, 14.905], [-3.132, 12.774, 14.914], [-1.573, 15.493, 14.919], [-0.013, 1.809, 14.918], [-3.143, 9.113, 12.554], [-1.564, 11.848, 12.556], [-1.577, 6.368, 12.551], [0.009, 9.108, 12.552], [-0.005, 3.629, 12.554], [1.574, 6.363, 12.551], [0.01, 14.579, 12.558], [1.582, 0.906, 12.558], [3.154, 3.633, 12.557], [-1.578, 10.022, 10.214], [0.0, 12.755, 10.214], [0.0, 7.289, 10.214], [1.578, 10.022, 10.214], [1.578, 4.556, 10.214], [-1.578, 4.556, 10.214], [-3.156, 12.755, 10.214], [3.156, 1.822, 10.214], [0.0, 1.822, 10.214], [-3.156, 10.933, 9.098], [-1.578, 13.666, 9.098], [-1.578, 8.2, 9.098], [-0.0, 10.933, 9.098], [-0.0, 5.467, 9.098], [1.578, 8.2, 9.098], [4.734, 2.733, 9.098], [1.578, 2.733, 9.098], [3.156, 5.467, 9.098], [-3.156, 9.111, 7.999], [-1.578, 11.844, 7.999], [-1.578, 6.378, 7.999], [0.0, 9.111, 7.999], [0.0, 3.644, 7.999], [1.578, 6.378, 7.999], [0.0, 14.578, 7.999], [1.578, 0.911, 7.999], [3.156, 3.644, 7.999], [-1.573, 10.019, 5.5], [0.005, 12.752, 5.5], [0.005, 7.286, 5.5], [1.583, 10.019, 5.5], [1.583, 4.552, 5.5], [-1.573, 4.552, 5.5], [-3.151, 12.752, 5.5], [-1.573, 15.486, 5.5], [0.005, 1.819, 5.5], [4.261, 8.236, 19.626], [2.859, 5.792, 19.633], [6.15, 6.073, 19.637], [2.227, 10.369, 19.617], [5.622, 10.669, 19.627], [1.738, 15.061, 19.622], [0.283, 12.577, 19.612], [3.602, 12.829, 19.614], [-0.048, 17.279, 19.636], [3.208, 17.544, 19.633], [5.853, 8.39, 21.935], [4.437, 5.929, 21.938], [3.007, 3.459, 21.938], [3.926, 10.556, 21.925], [2.525, 8.109, 21.931], [3.433, 15.181, 21.932], [2.011, 12.723, 21.928], [0.598, 10.27, 21.927], [1.57, 17.384, 21.937], [0.132, 14.911, 21.936], [4.166, 8.237, 24.305], [2.746, 5.777, 24.305], [6.06, 6.051, 24.305], [2.273, 10.424, 24.305], [5.587, 10.697, 24.305], [1.799, 15.07, 24.305], [0.379, 12.61, 24.305], [3.693, 12.884, 24.305], [-0.094, 17.257, 24.305], [3.22, 17.53, 24.305], [5.824, 8.374, 26.636], [4.403, 5.914, 26.636], [2.983, 3.454, 26.636], [3.93, 10.56, 26.636], [2.51, 8.1, 26.636], [3.456, 15.207, 26.636], [2.036, 12.747, 26.636], [0.616, 10.287, 26.636], [1.563, 17.394, 26.636], [0.142, 14.934, 26.636]]}, "structure_relaxed_by_DFT": {"cell_angstrom": [[4.734, 2.733, 0.0], [-4.734, 13.666, 0.0], [0.0, 0.0, 32.136]], "elements": ["Ti", "Ti", "Ti", "Ti", "Ti", "Ti", "Ti", "Ti", "Ti", "C", "C", "C", "C", "C", "C", "C", "C", "C", "Ti", "Ti", "Ti", "Ti", "Ti", "Ti", "Ti", "Ti", "Ti", "Sn", "Sn", "Sn", "Sn", "Sn", "Sn", "Sn", "Sn", "Sn", "Ti", "Ti", "Ti", "Ti", "Ti", "Ti", "Ti", "Ti", "Ti", "C", "C", "C", "C", "C", "C", "C", "C", "C", "Ti", "Ti", "Ti", "Ti", "Ti", "Ti", "Ti", "Ti", "Ti", "Sn", "Sn", "Sn", "Sn", "Sn", "Sn", "Sn", "Sn", "Sn", "Ta", "Ta", "Ta", "Ta", "Ta", "Ta", "Ta", "Ta", "Ta", "Ta", "Ta", "Ta", "Ta", "Ta", "Ta", "Ta", "Ta", "Ta", "Ta", "Ta", "Ta", "Ta", "Ta", "Ta", "Ta", "Ta", "Ta", "Ta", "Ta", "Ta", "Ta", "Ta", "Ta", "Ta", "Ta", "Ta", "Ta", "Ta", "Ta", "Ta"], "positions_angstrom": [[-3.142, 9.17, 17.108], [-1.548, 11.898, 17.113], [-1.622, 6.365, 17.094], [-0.021, 9.141, 17.095], [-0.04, 3.609, 17.104], [1.528, 6.342, 17.099], [0.02, 14.609, 17.114], [-3.158, 14.583, 17.112], [3.132, 3.626, 17.109], [-3.138, 10.971, 15.94], [-1.567, 13.694, 15.944], [-1.592, 8.211, 15.951], [0.009, 10.964, 15.94], [-0.042, 5.447, 15.963], [1.543, 8.19, 15.961], [-4.739, 13.677, 15.951], [1.556, 2.727, 15.956], [3.12, 5.449, 15.96], [-1.574, 10.047, 14.854], [0.009, 12.783, 14.854], [-0.022, 7.285, 14.86], [1.571, 10.035, 14.858], [1.549, 4.544, 14.858], [-1.608, 4.543, 14.86], [-3.152, 12.777, 14.854], [-1.585, 15.499, 14.855], [-0.02, 1.82, 14.856], [-3.156, 9.117, 12.532], [-1.576, 11.854, 12.53], [-1.587, 6.374, 12.533], [-0.004, 9.112, 12.533], [-0.012, 3.642, 12.53], [1.566, 6.374, 12.532], [0.0, 14.586, 12.529], [1.574, 0.917, 12.529], [3.147, 3.646, 12.529], [-1.578, 10.022, 10.214], [0.0, 12.755, 10.214], [0.0, 7.289, 10.214], [1.578, 10.022, 10.214], [1.578, 4.556, 10.214], [-1.578, 4.556, 10.214], [-3.156, 12.755, 10.214], [3.156, 1.822, 10.214], [0.0, 1.822, 10.214], [-3.156, 10.933, 9.098], [-1.578, 13.666, 9.098], [-1.578, 8.2, 9.098], [-0.0, 10.933, 9.098], [-0.0, 5.467, 9.098], [1.578, 8.2, 9.098], [4.734, 2.733, 9.098], [1.578, 2.733, 9.098], [3.156, 5.467, 9.098], [-3.156, 9.111, 7.999], [-1.578, 11.844, 7.999], [-1.578, 6.378, 7.999], [0.0, 9.111, 7.999], [0.0, 3.644, 7.999], [1.578, 6.378, 7.999], [0.0, 14.578, 7.999], [1.578, 0.911, 7.999], [3.156, 3.644, 7.999], [-1.573, 10.019, 5.5], [0.005, 12.752, 5.5], [0.005, 7.286, 5.5], [1.583, 10.019, 5.5], [1.583, 4.552, 5.5], [-1.573, 4.552, 5.5], [-3.151, 12.752, 5.5], [-1.573, 15.486, 5.5], [0.005, 1.819, 5.5], [4.306, 8.256, 19.566], [2.897, 5.8, 19.57], [6.176, 6.059, 19.572], [2.284, 10.408, 19.565], [5.67, 10.703, 19.562], [1.716, 15.011, 19.58], [0.281, 12.556, 19.584], [3.631, 12.846, 19.574], [-0.046, 17.241, 19.573], [3.193, 17.489, 19.576], [5.881, 8.395, 21.866], [4.455, 5.928, 21.861], [3.019, 3.448, 21.858], [3.962, 10.547, 21.87], [2.56, 8.111, 21.869], [3.448, 15.141, 21.87], [2.031, 12.684, 21.874], [0.626, 10.244, 21.873], [1.58, 17.364, 21.858], [0.143, 14.881, 21.863], [4.188, 8.216, 24.171], [2.768, 5.756, 24.171], [6.082, 6.029, 24.171], [2.295, 10.402, 24.171], [5.609, 10.676, 24.171], [1.821, 15.049, 24.171], [0.401, 12.589, 24.171], [3.715, 12.862, 24.171], [-0.072, 17.236, 24.171], [3.242, 17.509, 24.171], [5.845, 8.352, 26.501], [4.425, 5.892, 26.501], [3.005, 3.433, 26.501], [3.952, 10.539, 26.501], [2.531, 8.079, 26.501], [3.478, 15.186, 26.501], [2.058, 12.726, 26.501], [0.638, 10.266, 26.501], [1.585, 17.372, 26.501], [0.164, 14.912, 26.501]]}, "notes_on_the_results": {"warnings": ["The ceramic itself would cleave for less than the work of adhesion, at 4.43 J/m²."]}, "run_times": ["search of a film's placings with PET-MAD (112 atoms): 36 s on 16 vCPUs (AMD EPYC).", "r²SCAN+rVV10 relaxation of a slab, 5 runs (40 to 112 atoms): 28 to 632 s each on 16 vCPUs (AMD EPYC, Intel Xeon)."]}